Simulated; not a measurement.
{"film": "amorphous In–Zn oxide (In:Zn = 1:5)", "defect": "an oxygen vacancy", "method": "Plane-wave PAW DFT in VASP 6.6.1, with the potentials In_d, Ga_d_GW, Zn, O and H, at 450 eV, in a periodic amorphous cell of about 72 metal atoms, made self-consistent at the one k-point (¼, ¼, ¼). Each run begins with a rough one in PBEsol, which in a charged cell gives a BRMIX warning, as it starts from neutral atoms. Every run is a single point at a structure that r²SCAN relaxed in our DFT code, in a cell that a learned potential had quenched. A defect's structure is a minimum from a search about one site. It needn't be the lowest there, nor its charge the stable one. The cell has one defect for about 100 O, and a uniform background cancels any charge. Its O are matched to the perfect film's by the least movement, which also names any vacant site, and a distance from the defect is from the nearest of that site and its H. r²SCAN and LAK are meta-GGAs, and HSE06 is a screened hybrid. A shift is a core electron's binding energy, as XPS sees it, less its element's mean in the perfect cell. An initial-state shift has no hole, and is that of the depth of r²SCAN's 1s level, for the metals too. A shift with the hole comes from the cost in total energy of taking an electron from one atom's O 1s, In 3d, Ga 2p or Zn 2p shell and out of the cell, while the valence electrons relax, without spin, and the atoms and the other core electrons are held. That cost less the 1s level's depth is set against its mean over eight O, or two atoms of that metal, drawn at random from the perfect cell, and the difference is added to the initial-state shift. A defect's cell is aligned with the perfect one on the levels of the half of the atoms that lie furthest from the defect. The atoms described are any hydroxyl's O, the nearest metal to any H on metal and, where electrons are trapped, the nearby metal or pair of metals whose spheres gain most s electrons in r²SCAN. Beside an H, those must also match the metals that hold the electrons in our DFT code. If that leaves no O or no metal, the most changed one is added, which is that within 4 Å whose 1s level the defect moves most, up or down. In, Ga and Zn count as bonded to O within 2.65, 2.35 and 2.5 Å, and to H within 2.45, 2.2 and 2.25, and H to O within 1.3.", "film's_making": "The film is modelled by 6 cubic, periodic and stoichiometric cells of 150 atoms, with no surface and no hydrogen of their own. A learned potential cooled each from a melt, at 30 K/ps from 1,900 to 700 K, at no pressure. Most compositions were cooled more slowly, but those like this one then tend to crystallise. 2 more of this film's cells were dropped for beginning to crystallise. r²SCAN relaxed the cells to zero pressure, though a cube keeps a shear stress of about 1 GPa, and aged them: it put a vacancy (neutral, and +2) or a proton at each O, or a hydride beside each metal atom, relaxed, undid that and relaxed again, and kept any form that was over 0.04 eV lower with no O–O or metal–metal bond. A wider search can still find lower ones. A sputtered or ALD film isn't made so, and its structure may differ.", "known_errors": "An initial-state shift can have the wrong sign beside a defect: in our first 450 or so defects, r²SCAN's hole added 0.4 to 1.0 eV at a hydroxyl, and took 0.3 to 1.0 eV from a metal with trapped electrons, 0.2 ± 0.1 from a hydride's metal and 0.1 ± 0.2 from an O beside a vacancy. Beside a charged defect that was alone, with no free carriers, the shifts would be roughly 0.2 eV higher for each positive charge and lower for each negative one, which can be 100% of them, and that isn't added. The few drawn atoms leave the zero of the shifts with a hole unsure by about 0.04 eV, or 8% of a shift of 0.5 eV. In five defects' cells, a cutoff of 600 eV or four k-points moved r²SCAN's shifts by at most 0.01 eV, or 2% of their mean size. Between gases, such shifts were within about 5% of those of PySCF with all electrons, though each metal had only two or three gases. No larger cell was tried, and no second code has repeated a film.", "lab_check": "Against hydroxyls' measured O 1s shifts in eight crystalline hydroxides and oxyhydroxides, r²SCAN's were 14% (0.16 eV) off on average, mostly too small, which passes our bar of 25%. LAK's and HSE06's were 12% off. In amorphous InGaZnO₄, ZnGa₂O₄ and ZnAl₂O₄, seven separations of O 1s from a metal's line, less the same in that metal's own oxide, were 92% (0.23 eV) off in r²SCAN, which misses that bar, though the sources themselves scatter by 0.1 to 0.3 eV. The shifts of metal–metal bonds in GaSe and InSe had the right sign and were 33% too small, but are too few for a test. No shift at a vacancy or a hydride was checked.", "series": "XPS shifts: oxygen vacancies in amorphous In–Zn oxide (In:Zn = 1:5)", "cell": {"name": "cell 6, site 120", "atoms_with_no_defect": "In12 Zn60 O78", "side_Å": 12.22, "film's_density_g/cm³": 5.92}, "charge": "+2", "metals_about_the_vacant_site_in_the_perfect_film": "Zn4", "atoms_within_4_Å_of_the_defect_or_described_below,_by_their_numbers_in_this_cell,_xyz_in_Å": "the vacant site: 0.00 0.00 0.00; O 135: 0.92 1.67 0.43; Zn 56: -1.10 1.76 -0.25; Zn 65: 0.11 -1.03 -2.18; Zn 41: 2.28 0.80 -0.64; O 106: -1.55 -1.78 -1.31; O 119: 1.63 0.44 -2.45; O 101: 1.27 -2.40 -1.40; Zn 71: 1.45 1.36 2.34; O 140: 0.09 -2.64 1.57; O 115: -2.87 1.05 -0.77; O 103: -1.57 2.19 1.65; Zn 12: -2.45 0.38 2.03; In 5: -1.66 -2.72 0.54; O 121: -0.94 2.38 -2.13; Zn 60: 1.52 -3.08 0.39; Zn 13: 0.11 -1.54 3.10; O 110: -3.05 -1.35 1.10; O 116: 3.47 -0.70 -0.20; Zn 29: -3.45 -0.78 -0.82; O 93: 1.78 -0.47 3.14; Zn 42: 0.86 2.20 -2.88; Zn 20: 0.86 3.59 0.65; O 91: -1.39 -0.36 3.47; O 87: -0.63 -0.16 -3.77; Zn 67: -2.39 1.01 -2.82", "about_this_form": ["The film doesn't go back once this defect is undone, so its changes include a lasting rearrangement."], "atoms": [{"line": "O 1s of atom 135", "is": "the most changed O within 4 Å", "neighbours_(and_how_many_O_each_metal_has)": "Zn at 1.93 Å (3 O), Zn at 1.94 Å (4 O), Zn at 2.01 Å (4 O), Zn at 2.13 Å (4 O)", "from_the_defect_Å": 1.95, "in_the_perfect_film": "Zn at 1.84 Å (3 O), Zn at 1.96 Å (4 O), Zn at 1.96 Å (4 O), Zn at 2.21 Å (5 O)", "moved_from_there_Å": 1.15, "initial-state_shift_in_r²SCAN_eV": 0.9, "of_which_the_change_from_the_perfect_film_eV": 0.82, "shift_with_the_hole_eV": {"r²SCAN": 0.87, "LAK": 0.9, "HSE06": 0.92}}, {"line": "Zn 2p of atom 41", "is": "the most changed metal within 4 Å", "neighbours": "O at 1.94, 1.96, 1.96 and 2.11 Å; nearest metal Zn at 2.72 Å", "from_the_defect_Å": 2.5, "in_the_perfect_film": "O at 1.96, 1.98, 2.00 and 2.01 Å; nearest metal Zn at 2.83 Å", "moved_from_there_Å": 0.51, "initial-state_shift_in_r²SCAN_eV": 0.38, "of_which_the_change_from_the_perfect_film_eV": 0.55, "shift_with_the_hole_eV": {"r²SCAN": 0.3, "LAK": 0.32, "HSE06": 0.35}}], "other_atoms_within_4_Å": {"columns": "the atom (and its neighbours), its distance from the defect in Å, its initial-state shift in r²SCAN, and the change in that from the perfect film, in eV", "rows": ["Zn 56 (4 O) 2.09 0.48 0.52", "Zn 65 (4 O) 2.41 0.24 0.49", "O 106 (InZn3) 2.70 0.06 0.08", "O 119 (Zn5, was Zn4) 2.98 0.18 0.20", "O 101 (InZn3) 3.05 0.28 0.23", "Zn 71 (4 O) 3.06 0.42 0.30", "O 140 (InZn3) 3.08 0.14 -0.15", "O 115 (Zn4) 3.15 -0.20 -0.15", "O 103 (InZn3) 3.16 0.09 -0.14", "Zn 12 (4 O) 3.21 0.01 -0.23", "In 5 (4 O) 3.23 0.13 -0.20", "O 121 (InZn3) 3.33 -0.06 0.25", "Zn 60 (4 O) 3.45 0.17 0.09", "Zn 13 (4 O) 3.46 0.21 0.29", "O 110 (InZn3) 3.51 0.01 -0.06", "O 116 (In2Zn2) 3.54 0.37 0.46", "Zn 29 (5 O, was 4 O) 3.63 -0.09 -0.08", "O 93 (InZn3) 3.64 0.42 0.69", "Zn 42 (4 O) 3.73 0.13 0.12", "Zn 20 (3 O) 3.75 1.05 0.20", "O 91 (Zn4) 3.76 0.11 0.02", "O 87 (Zn4) 3.83 -0.17 -0.16", "Zn 67 (5 O) 3.83 -0.15 -0.03"]}, "initial-state_shifts_in_r²SCAN_of_the_cell's_77_O": {"mean_change_from_the_perfect_film_of_the_13_within_4_Å_eV": 0.16, "greatest_eV": {"here": 0.9, "at_the_same_sites_in_the_perfect_film": 0.56}, "number_over_+0.8_eV": {"here": 1, "at_the_same_sites_in_the_perfect_film": 0}}, "rough_addition_to_the_shifts_beside_the_defect_if_it_were_alone,_with_no_background_or_free_carriers,_as_a_point_charge_in_the_film's_calculated_static_permittivity_eV": 0.45, "mean_seconds_for_one_hole_on_16_vCPUs,_with_the_last_two_starting_from_r²SCAN's_orbitals": {"the start in PBEsol": 186, "r²SCAN": 272, "LAK": 310, "HSE06": 2024}, "run_times": ["r²SCAN ground state, with core levels and field gradients, in VASP, 2 runs (149 to 150 atoms): 416 to 516 s each on 16 vCPUs (AMD EPYC).", "single points with a core hole in r²SCAN, then LAK, then HSE06, in VASP, 2 runs (149 atoms): 2,051 to 3,538 s each on 16 vCPUs (AMD EPYC).", "LAK ground state, with core levels and field gradients, in VASP (149 atoms): 467 s on 16 vCPUs (Intel Xeon).", "HSE06 ground state, with core levels and field gradients, in VASP (149 atoms): 1,932 s on 16 vCPUs (AMD EPYC)."]}